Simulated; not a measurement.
{"formula": "Pd4Pt5Cu2", "space_group": "C2/m", "property": "orbital make-up of the electronic states", "method": {"name": "r²SCAN, with Löwdin's projections of the states", "program": "our DFT code", "known_error": "In our tests on 61 crystals, our DFT code and VASP agreed within 0.05 eV on a centre and 1 point on a share nine times in ten, but another choice of orbitals often changes a share by 10 to 60% of itself, and typically moves a centre by 0.1 eV, or by 0.3 for an early metal's d and 0.7 for a metal's p."}, "notes": ["Our DFT code projects the states on free atoms' orbitals, made orthogonal by Löwdin's method, and our own script averages over energy, so counts and shares are approximate.", "A shell's centre is the mean energy of the middle 80% of its filled states, over all its element's atoms, and its marks are the means around their 10% and 90% points. Its count includes its share of the bonds, so a formally empty shell has one too.", "Energies are from the Fermi level, and states are counted down to −12 eV. A shell may have gaps between its marks, so its centre is a mean and needn't be a level. Weight in a distant band can pull a mark far out, and the centre too.", "Densities of states are of both spins, and are converged to about 5%, except beside narrow peaks and in dips. Those at the Fermi level are averaged over about 0.1 eV, so beside a steep edge they take in its tail.", "The rest of the states lies in shells that aren't named, such as most elements' outer s, or in no orbital, as between the atoms. Most metals' empty p shells aren't projected on, so their neighbours' counts and shares take in part of that weight.", "These states are calculated without spin–orbit coupling, which would split Pt 5d."], "values": {"filled_shells": {"Pd 4d": {"electrons_per_atom": 9.3, "centre_eV": -2.74, "lower_mark_eV": -5.1, "upper_mark_eV": -0.5}, "Pt 5d": {"electrons_per_atom": 9.0, "centre_eV": -3.22, "lower_mark_eV": -5.6, "upper_mark_eV": -0.6}, "Cu 3d": {"electrons_per_atom": 9.8, "centre_eV": -2.11, "lower_mark_eV": -3.8, "upper_mark_eV": -0.8}}, "states_at_the_fermi_level_per_eV_per_atom": 1.18, "mean_states_per_eV_per_atom_in_ranges_from_the_fermi_level": {"−1.5 to 0 eV": 1.61, "−0.3 to 0 eV": 1.49, "0 to 0.3 eV": 0.87, "0 to 1.5 eV": 0.44}, "shares_at_the_fermi_level_percent": {"Pt 5d": 51, "Pd 4d": 36, "Cu 3d": 5, "the rest": 7}, "states_at_the_fermi_level_per_eV_per_atom_of_its_element": {"Pd 4d": 1.17, "Pt 5d": 1.33, "Cu 3d": 0.34}}, "structure": {"cell": {"a": 13.996, "b": 3.871, "c": 6.115, "beta": 105.43}, "sites": [["Pd", "4i", 0.1824, 0, 0.8995], ["Pd", "4i", 0.4545, 0, 0.2813], ["Pt", "2a", 0, 0, 0], ["Pt", "4i", 0.2726, 0, 0.3687], ["Pt", "4i", 0.3676, 0, 0.817], ["Cu", "4i", 0.0885, 0, 0.4524]], "relaxed_in": "r²SCAN", "starting_structure": "a calculated one from the Alexandria database"}, "ground_state": {"method": "r²SCAN", "program": "our DFT code", "energy_above_hull_meV_per_atom": 20, "magnetic_order": "none"}, "notes_on_the_results": {"notes": ["Within 1.5 eV of the Fermi level the density of states, per eV and atom and averaged over about 0.1 eV, is highest (1.87) at the lower end of that range. Within 1.5 eV of the Fermi level it is lowest (0.23) at +1.15 eV."]}, "run_times": {"this_property": ["Our DFT code, r²SCAN single point with density of states (11 atoms, 600 k-points, 3,564-point k-mesh for the density of states): 75 s on 16 vCPUs (AMD EPYC)."]}}